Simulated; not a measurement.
{"formula": "Mn(SO4)Cl", "space_group": "C2/c", "property": "effective masses", "method": {"name": "r²SCAN+U without spin–orbit coupling or phonons, as the bare bands' conductivity masses, averaged over each edge's carriers at 300 K", "program": "The DFT code and BoltzTraP2 26.3.1"}, "notes": ["A carrier's mass is the harmonic mean over directions.", "The distance to the next band is the least at one k-point, among the states within 0.1 eV of the edge.", "The masses are averaged over magnetic domains.", "The moments are held in their order, which a real crystal may have lost at 300 K. Another order, even of nearly the same energy, can halve or double a heavy mass.", "Values are capped at 50 mₑ. A heavier mass is only rough, and the interpolation's noise can make it far too light.", "These masses can depend strongly on the U, and with the same U two codes differed by a quarter in one of our tests. Real carriers in such a crystal may hop as small polarons, which are left out.", "The remaining notes are on the crystal's structure and ground state.", "In our tests on oxides, the gap in r²SCAN with a U missed measured ones by 0.5 eV on average, and was about as often too wide as too narrow.", "r²SCAN+U can choose the wrong magnetic order, or give one to a crystal that really has none."], "caution": "Some of these results are doubtful; see the notes after them.", "structure": {"cell": {"a": 7.58, "b": 7.651, "c": 7.665, "beta": 116.69}, "sites": [["Mn", "4c", 0.25, 0.25, 0], ["S", "4e", 0, 0.0732, 0.25], ["Cl", "4e", 0, 0.591, 0.25], ["O", "8f", 0.0318, 0.1784, 0.1087], ["O", "8f", 0.1787, 0.0417, 0.8493]], "relaxed_in": "r²SCAN+U (U = 1.7 eV on Mn)", "starting_structure": "a calculated one, made by putting other elements into a structure from the Materials Project or the Crystallography Open Database and relaxing it with the learned potential PET-OMat"}, "values": {"electron_mass_mₑ": 5.8, "electron_masses_by_direction_mₑ": {"at 2° from [101]": 2.1, "along b": "over 50", "along [10−1]": "over 50"}, "electron_density_of_states_mass_mₑ": 11, "effective_density_of_conduction_states_at_300_K_per_cm3": 9.3e+20, "distance_to_the_next_conduction_band_of_its_spin_eV": 0.24, "hole_mass_mₑ": 5.2, "hole_masses_by_direction_mₑ": {"at 11° from [101]": 3.3, "along b": 7.2, "at 10° from [10−1]": 7.4}, "hole_density_of_states_mass_mₑ": 6.2, "effective_density_of_valence_states_at_300_K_per_cm3": 3.9e+20, "distance_to_the_next_valence_band_of_its_spin_eV": 0.01}, "ground_state": {"method": "r²SCAN+U", "program": "dft", "energy_above_hull_meV_per_atom": 14, "magnetic_order": "antiferromagnetic"}, "notes_on_the_results": {"notes": ["Electrons: 2.07 mₑ at 2° from [101], 57 along b and 81 along [10−1], with a harmonic mean of 5.84. Their density-of-states mass, with all bands and valleys, is 11.1 mₑ. At the edge's own wavevector, the next band of its spin lies 0.49 eV higher. Among the states within 0.1 eV of the edge, that vertical distance falls to about 0.24 eV.", "The gap of these bands, 1.29 eV, is well under HSE06's, 2.58, but HSE06 can overstate the gaps of such compounds, so either may be the nearer.", "The magnetic cell is twice as large as the crystal's primitive cell. That folds the bands, so the next band can be the same one, brought from another wavevector."], "on_the_method": {"known_error": "We have no test on magnets or on bands as narrow as its electrons' and holes', whose masses depend strongly on the functional and the U, and whose real carriers often hop as small polarons."}}, "run_times": {"this_property": ["r²SCAN+U single point with band energies, 6 runs (28 atoms, 90 k-points, spin-polarised): from 23 s (bands at 1 k-point) to 2.4 min (bands at 308 k-points) on 16 vCPUs (Intel Xeon), summing to 7.3 min.", "BoltzTraP2, band interpolation and Boltzmann transport (28 atoms, 16 bands, 366 irreducible k-points): 11 s on 4 vCPUs (Intel Xeon).", "Together these used 2.0 vCPU-hours."]}}